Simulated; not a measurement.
{"property": "core-level binding energies and their shifts (XPS)", "surface": "hydroxylated monoclinic HfO₂(-111), with 2.3 terminal OH and 2.3 bridging OH per nm²", "species": "What this step leaves on the surface.", "step": "First ligand exchange, on hydroxylated monoclinic HfO₂(-111), with 2.3 terminal OH and 2.3 bridging OH per nm²: MoCl₅ binds at O–H and loses Cl as HCl", "equation": "O–H* + MoCl₅ → O–MoCl₄* + HCl", "notation": "A star marks what is bound to the surface.", "molecules": ["MoCl₅, molybdenum pentachloride", "HCl, hydrogen chloride"], "structure_from": "r²SCAN+rVV10 in our DFT code relaxed it, after a search with a learned potential. Nothing here shows that the step occurs, and the product may have lower forms.", "series": ["Core levels after a step on several surfaces: MoCl₅ binds at X–H and loses Cl as HCl, changing the surface", "Core levels after a step on hydroxylated monoclinic HfO₂(-111), with 2.3 terminal OH and 2.3 bridging OH per nm²: MCl₅ binds at O–H and loses Cl as HCl, changing the central atom M", "Core levels after a step on hydroxylated monoclinic HfO₂(-111), with 2.3 terminal OH and 2.3 bridging OH per nm²: a precursor of Mo binds at O–H and loses Cl as HCl, changing the rest of the precursor"], "slab": "The slab was cut from the bulk crystal, with 3 trilayers, of which the lowest is held. Water was split on it, at places that were sought with the learned potential PET-MAD and ranked in r²SCAN+rVV10. Its back has the same ending, which is held too. Here its cell has 78 O, 36 Hf, 11 H, Mo and 4 Cl in all, on 1.31 nm², which makes 0.76 of the added species per nm². A terminal OH can lean over to bridge two Hf at almost no change of energy, so an adsorbate can move it. On the like face of ZrO₂ every OH is bridging.", "definition": "A binding energy is the energy that takes one electron out of that atom's core shell, with the other electrons relaxed and the nuclei held, as in the main line of an X-ray photoelectron spectrum (XPS). It counts from the clean face's vacuum level, with the substrate's own lines held where they are on the clean face, as spectra are aligned in practice. A measured spectrum counts from the sample's Fermi level, and so lies several eV lower, so it's the distances between the lines here, the substrate's included, that compare with one. A shift is this line less the other, so that a positive one is a higher binding energy. Its initial-state part is the change in the depth of the shell's Kohn–Sham level without a hole, and its final-state part is the rest, which is negative where the hole is better screened. Satellites, multiplets and vibrations are left out.", "method": "Plane-wave PAW DFT in VASP 6.6.1, in r²SCAN, HSE06 and PBEsol, all on that one structure, with a cutoff of 450 eV, real-space projectors, Gaussian smearing of 0.05 eV, the Γ point, and the Coulomb kernel cut off across the vacuum. The PAW files are O, Hf_sv_GW, H, Mo_sv and Cl_GW. Each energy is the difference of two self-consistent total energies, with and without the hole (ΔSCF). The hole is spherical and has no spin, and the rest of the core is frozen. The runs are spin-polarised, with the total moment held at 1 μB. The electron leaves the slab. Our own classical correction turns the thin slab, with a hole in every cell, into a thick solid with one hole. It treats the hole as a charge in a layered dielectric (after Komsa and Pasquarello, Phys. Rev. Lett. 110, 095505, 2013), whose permittivity is the slab's own answer to a field in r²SCAN. With a hole the bands' fillings are held, with few or no empty bands, so VASP's warnings of too few bands and of their order are expected. The energy is minimised until a step gains under 3 meV, or for at most 21 steps (twice, if those still gain over 30), in PBEsol from the ground state's orbitals, and then in each other functional from the last one's. That aims at the state which grows out of the ground state, though where the hole pulls an empty level down, electrons can drift into it. Charges are Bader's, from critic2, and count the hole's own. They're only a rough guide to a shift, since a hole makes its atom's basin swell, and the border between two atoms of one element moves easily. So a species' gain of Bader electrons overstates what the hole draws from the slab, most of all where its atom is bonded to the surface. A bond here is a distance within about 0.4 Å of the sum of two covalent radii.", "scale": "", "known_errors": "Our lab check was on OH, water and small molecules on oxides, half of them on TiO₂. r²SCAN missed 14 measured shifts between two lines of one element in one sample by 0.30 eV on average, or 11% of their mean size (HSE06 by 0.31 eV and PBEsol by 0.29 eV), and by 1.1 at most, and had the right sign in 14 of the 14 of 0.2 eV or more. It missed 4 distances between lines of unlike elements by 0.34 eV on average, or 0.16% (HSE06 by 0.26 eV and PBEsol by 0.53 eV), and by 0.5 at most. That met our own marks. It had no case like this one, with such a species on this sort of substrate, so these values' errors may be larger. A transition metal's own line in a compound is less sure: r²SCAN missed 6 measured shifts of Ti, Cr, Fe and Co between gases by 0.45 eV on average, or 18% (HSE06 by 0.30 eV). The scale of Mo and Hf is set in a metallic crystal, and carries over to other materials less well. On such scales r²SCAN's binding energies of gases were off from measurements by -0.1 to +0.1 eV for Sn, -1.2 to -0.3 eV for Ti, -1.1 to -0.3 eV for Cr, +0.3 to +0.4 eV for Fe and +0.2 to +0.9 eV for Co (at most 0.3%), and no other element was tested. A distance between such a line and another element's has that error too, and shifts between like compounds should be surer. On the molecules by which we chose the PAW files, r²SCAN's shifts differed on average from those of all-electron PySCF, whose whole core relaxes, by 0.17 eV for Mo (3%; 4 molecules; 0.04 eV in the final-state part alone), 0.09 eV for Cl (3%; 7 molecules; 0.03 eV in the final-state part alone), 0.04 eV for Hf (2%; 3 molecules; 0.25 eV in the final-state part alone) and 0.03 eV for O (2%; 8 molecules; 0.05 eV in the final-state part alone). In tests on a few insulators and semiconductors, a line moved by 0.03 eV on average and 0.16 at most with the holes twice as far apart, at the same coverage (21 holes, in PBEsol); by 0.03 eV on average and 0.10 at most with a thicker slab (9 holes, in PBEsol); by 0.01 eV on average and 0.08 at most with a finer k-mesh (15 holes, in PBEsol); by 0.03 eV on average and 0.13 at most with a cutoff of 600 eV and exact projectors (9 holes, in r²SCAN). Between our thin slabs of one compound, the distance of the substrate's own lines from each other varies by up to about 0.4 eV (0.7 in SrTiO₃). No shift of a surface species from a free molecule was checked against measurements, and such a one also has the error of the face's vacuum level. The lines are for this coverage, and include the field of the species in the other cells. In three PBEsol tests outside metals, a quarter of the coverage moved a line by 0.14 to 0.37 eV, or 14 to 27% of the species' change to the vacuum level. A line also depends on its structure: bonds 0.02 Å shorter moved one molecule's Hf 4f by 0.22 eV.", "doubts_on_the_structure": ["Each line's atom is described by its bonds in the structure that was used."], "not_calculated": "The lines of 1 further sort of atom in or beside the species.", "substrate": {"about": "Its own lines are of a hole on one atom near the clean slab's middle, which is only 5 Å under its outermost atoms, moved by their initial-state shifts to the mean of that element's atoms there.", "binding_energy_eV": {"Hf 4f7/2": {"r²SCAN": 21.33, "HSE06": 21.31, "PBEsol": 20.97}, "O 1s": {"r²SCAN": 535.2, "HSE06": 535.2, "PBEsol": 535.35}}, "standard_deviation_of_those_atoms'_levels_in_r²SCAN_eV": {"Hf": 0.05, "O": 0.21}, "electronic_permittivity_in_the_slab's_middle_in_r²SCAN": 4.5, "change_of_the_vacuum_level_from_the_clean_face's_in_r²SCAN_eV": 0.57}, "lines": [{"line": "Mo 3d5/2", "atom": "Mo1", "which_is": "Mo in Cl4Mo, bonded to 4 Cl, and to 2 O of the surface", "atoms_like_it_with_itself": 1, "bond_lengths_ang": {"Cl": [2.3, 2.37, 2.47, 2.63], "surface O": [1.68, 2.06]}, "height_over_the_clean_face's_outermost_heavy_atom_ang": 1.0, "doubt": "The atom has a moment, so its measured line is split by the hole's spin, and this is only about the mean of those parts. The functionals differ by over 1 eV, which is far more than usual.", "binding_energy_eV": {"r²SCAN": 237.02, "HSE06": 237.74, "PBEsol": 236.48}, "shifts": [{"from": "free Mo(CO)6's Mo bonded to 6 C", "eV": {"r²SCAN": 2.17, "HSE06": 2.89, "PBEsol": 1.68}, "initial-state_part_in_r²SCAN_eV": 3.04, "final-state_part_in_r²SCAN_eV": -0.87}], "in_r²SCAN": {"bader_charge_without_and_with_the_hole_e": [2.26, 1.98], "species'_gain_of_bader_electrons_with_the_hole": 0.61, "moment_without_and_with_the_hole_muB": [0.84, 0.71], "correction_for_the_hole's_images_already_included_eV": 2.67}}, {"line": "Cl 2p3/2", "atom": "Cl2", "which_is": "Cl in Cl4Mo, bonded to Mo, and to Hf of the surface", "atoms_like_it_with_itself": 1, "bond_lengths_ang": {"Mo": [2.63], "surface Hf": [2.59]}, "height_over_the_clean_face's_outermost_heavy_atom_ang": 1.1, "binding_energy_eV": {"r²SCAN": 203.66, "HSE06": 203.72, "PBEsol": 203.7}, "shifts": [{"from": "free HCl's Cl bonded to H", "eV": {"r²SCAN": -3.73, "HSE06": -3.67, "PBEsol": -3.69}, "initial-state_part_in_r²SCAN_eV": -0.94, "final-state_part_in_r²SCAN_eV": -2.79}], "in_r²SCAN": {"bader_charge_without_and_with_the_hole_e": [-0.66, 0.03], "species'_gain_of_bader_electrons_with_the_hole": 0.27, "correction_for_the_hole's_images_already_included_eV": 2.64}}, {"line": "Cl 2p3/2", "atom": "Cl3", "which_is": "Cl in Cl4Mo, bonded to Mo, and to Hf of the surface", "atoms_like_it_with_itself": 2, "bond_lengths_ang": {"Mo": [2.47], "surface Hf": [2.75]}, "height_over_the_clean_face's_outermost_heavy_atom_ang": 0.5, "binding_energy_eV": {"r²SCAN": 204.07, "HSE06": 204.12, "PBEsol": 204.05}, "shifts": [{"from": "free HCl's Cl bonded to H", "eV": {"r²SCAN": -3.32, "HSE06": -3.27, "PBEsol": -3.34}, "initial-state_part_in_r²SCAN_eV": -0.42, "final-state_part_in_r²SCAN_eV": -2.9}], "in_r²SCAN": {"bader_charge_without_and_with_the_hole_e": [-0.64, 0.01], "species'_gain_of_bader_electrons_with_the_hole": 0.2, "range_of_the_like_atoms'_initial-state_shifts_from_this_one_eV": [0.0, 0.13], "correction_for_the_hole's_images_already_included_eV": 2.61}}, {"line": "Cl 2p3/2", "atom": "Cl4", "which_is": "Cl in Cl4Mo, bonded to Mo", "atoms_like_it_with_itself": 1, "bond_lengths_ang": {"Mo": [2.3]}, "height_over_the_clean_face's_outermost_heavy_atom_ang": 3.3, "binding_energy_eV": {"r²SCAN": 203.52, "HSE06": 203.58, "PBEsol": 203.55}, "shifts": [{"from": "free HCl's Cl bonded to H", "eV": {"r²SCAN": -3.87, "HSE06": -3.81, "PBEsol": -3.84}, "initial-state_part_in_r²SCAN_eV": -0.97, "final-state_part_in_r²SCAN_eV": -2.9}], "in_r²SCAN": {"bader_charge_without_and_with_the_hole_e": [-0.5, 0.11], "species'_gain_of_bader_electrons_with_the_hole": 0.31, "correction_for_the_hole's_images_already_included_eV": 2.87}}, {"line": "Hf 4f7/2", "atom": "Hf5", "which_is": "surface Hf bonded to 6 O, and to Cl of the species", "atoms_like_it_with_itself": 3, "bond_lengths_ang": {"O": [2.01, 2.1, 2.1, 2.15, 2.15, 2.24], "species Cl": [2.75]}, "height_over_the_clean_face's_outermost_heavy_atom_ang": -2.1, "binding_energy_eV": {"r²SCAN": 21.54, "HSE06": 21.57, "PBEsol": 21.13}, "shifts": [{"from": "the substrate's own line", "eV": {"r²SCAN": 0.22, "HSE06": 0.26, "PBEsol": 0.16}, "initial-state_part_in_r²SCAN_eV": 0.23, "final-state_part_in_r²SCAN_eV": -0.01}], "in_r²SCAN": {"bader_charge_without_and_with_the_hole_e": [2.61, 2.73], "range_of_the_like_atoms'_initial-state_shifts_from_this_one_eV": [-0.08, 0.1], "correction_for_the_hole's_images_already_included_eV": 2.39}}, {"line": "O 1s", "atom": "O6", "which_is": "surface O bonded to 3 Hf, and to Mo of the species", "atoms_like_it_with_itself": 1, "bond_lengths_ang": {"Hf": [2.24, 2.33, 2.39], "species Mo": [2.06]}, "height_over_the_clean_face's_outermost_heavy_atom_ang": -1.0, "binding_energy_eV": {"r²SCAN": 535.77, "HSE06": 535.82, "PBEsol": 535.86}, "shifts": [{"from": "the substrate's own line", "eV": {"r²SCAN": 0.57, "HSE06": 0.62, "PBEsol": 0.52}, "initial-state_part_in_r²SCAN_eV": 0.78, "final-state_part_in_r²SCAN_eV": -0.21}], "in_r²SCAN": {"bader_charge_without_and_with_the_hole_e": [-1.3, -0.83], "correction_for_the_hole's_images_already_included_eV": 2.52}}, {"line": "O 1s", "atom": "O7", "which_is": "surface O bonded to Mo of the species", "atoms_like_it_with_itself": 1, "bond_lengths_ang": {"species Mo": [1.68]}, "hydrogen_bonds": ["accepted from O, 1.78 Å from the H"], "height_over_the_clean_face's_outermost_heavy_atom_ang": 0.8, "binding_energy_eV": {"r²SCAN": 536.7, "HSE06": 536.78, "PBEsol": 536.7}, "shifts": [{"from": "the substrate's own line", "eV": {"r²SCAN": 1.49, "HSE06": 1.59, "PBEsol": 1.36}, "initial-state_part_in_r²SCAN_eV": 1.93, "final-state_part_in_r²SCAN_eV": -0.44}], "in_r²SCAN": {"bader_charge_without_and_with_the_hole_e": [-0.8, -0.56], "correction_for_the_hole's_images_already_included_eV": 2.67}}, {"line": "O 1s", "atom": "O8", "which_is": "surface O bonded to H and 2 Hf", "atoms_like_it_with_itself": 2, "bond_lengths_ang": {"H": [0.96], "Hf": [2.16, 2.33]}, "height_over_the_clean_face's_outermost_heavy_atom_ang": -0.3, "binding_energy_eV": {"r²SCAN": 536.19, "HSE06": 536.18, "PBEsol": 536.21}, "shifts": [{"from": "the substrate's own line", "eV": {"r²SCAN": 0.98, "HSE06": 0.99, "PBEsol": 0.87}, "initial-state_part_in_r²SCAN_eV": 0.08, "final-state_part_in_r²SCAN_eV": 0.9}], "in_r²SCAN": {"bader_charge_without_and_with_the_hole_e": [-1.28, -0.89], "correction_for_the_hole's_images_already_included_eV": 2.46}}], "agreement_of_the_functionals": {"shifts_whose_sign_they_agree_on": 8, "shifts_whose_sign_they_disagree_on": 0, "their_mean_span": "0.25 eV, or 12% of the shifts' mean size"}, "clean_face's_top_atoms'_binding_energies_in_r²SCAN_eV": ["O bonded to H and Hf, 0.0 Å deep: 535.96", "Hf bonded to 7 O, 1.9 Å deep: 21.28", "Hf bonded to 7 O, 2.2 Å deep: 21.59", "O bonded to H and 2 Hf, 0.6 Å deep: 536.22", "O bonded to 3 Hf, 1.3 Å deep: 534.75", "O bonded to 3 Hf, 1.2 Å deep: 535.15", "Hf bonded to 6 O, 1.9 Å deep: 21.52", "O bonded to 4 Hf, 2.8 Å deep: 535.51", "O bonded to 3 Hf, 2.0 Å deep: 534.75", "O bonded to 3 Hf, 1.7 Å deep: 535.11", "O bonded to 3 Hf, 3.2 Å deep: 535.19"], "structure": {"about": "In Å, with z along the outward normal. The atoms with lines are numbered, and the rest of the species and the slab's nearest atoms follow.", "cell_ang": [[11.87, 0.0, 0.0], [-4.945, 11.033, 0.0], [0.0, 0.0, 24.0]], "atoms": ["Mo1 0.00 0.00 0.00", "Cl2 1.36 2.25 0.11", "Cl3 -1.74 1.70 -0.46", "Cl4 0.10 0.21 2.28", "Hf5 -1.52 0.71 -3.02", "O6 0.43 0.27 -2.00", "O7 -1.21 -1.15 -0.18", "O8 5.08 -1.94 -1.29", "Cl 1.86 -1.47 -0.08", "H 4.60 -1.24 -0.82", "H 9.27 -1.98 -0.92", "O -3.39 0.10 -2.61", "O -0.98 -1.24 -3.57", "O -2.60 2.50 -3.14", "O -1.84 0.65 -5.14", "O -0.16 2.22 -3.74", "Hf 4.19 -2.96 -2.98", "Hf 1.09 -1.81 -2.81", "Hf 7.03 -1.52 -2.50", "O 6.26 -3.52 -2.54", "Hf 1.61 2.30 -2.47", "H 3.48 1.25 -0.72", "O 5.44 -1.39 -3.89", "O 6.06 0.40 -2.16", "O 8.73 -2.46 -1.56", "H -2.45 4.37 -0.77", "O 3.03 -1.18 -3.05", "O 3.31 1.22 -1.66", "O -0.21 -3.28 -2.18", "O 0.48 4.09 -2.20", "O 2.53 1.38 -4.06", "Hf 4.32 0.40 -3.28", "O 2.25 -3.56 -2.54"]}, "run_times": ["the ground state of a slab in VASP, in PBEsol and then r²SCAN and then HSE06, with its answer to a field (130 atoms): 4,816 s on 16 vCPUs (Intel Xeon).", "a core hole of a slab in VASP, in PBEsol and then r²SCAN and then HSE06, 8 runs (130 atoms): 2,197 to 6,341 s each on 16 vCPUs (AMD EPYC, Intel Xeon)."]}